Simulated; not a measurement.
{"formula": "Cu4O3", "space_group": "I4_1/amd", "property": "the gap and the moments in a hybrid functional", "method": {"name": "a hybrid functional, starting from the crystal as relaxed in r²SCAN", "program": "dft", "settings": {"hybrid": "PBE0"}, "run_in": "PBE0", "as_run": ["The DFT code calculated the crystal as relaxed in r²SCAN, with no atom moved and in its magnetic order, in PBE0, which has 25% exact exchange at every range, with the rest of exchange and correlation from PBE."], "in_general": "Bands and any moments are made self-consistent in the hybrid from the ground state's magnetic order, with atoms held and without spin–orbit coupling. The less a crystal screens, the more exact exchange it needs. In our tests against 125 nonmagnetic solids' measured gaps, HSE06 was mostly nearer where PBE0 gave under 5 eV, which averaged 0.5 too wide. PBE0 was nearer above. Beyond 6.5 eV both fell short. The DFT code gives the levels and the moments, and our own scripts find the band edges among them."}, "notes": ["The DFT code calculated the crystal as relaxed in r²SCAN, with no atom moved and in its magnetic order, in PBE0, which has 25% exact exchange at every range, with the rest of exchange and correlation from PBE."], "structure": {"origin_choice": 2, "cell": {"a": 5.799, "c": 9.846}, "sites": [["Cu", "8c", 0, 0, 0], ["Cu", "8d", 0, 0, 0.5], ["O", "4a", 0, 0.75, 0.125], ["O", "8e", 0, 0.25, 0.1366]], "relaxed_in": "r²SCAN", "starting_structure": "a measured one from the Crystallography Open Database"}, "values": {"band_gap_by_PBE0_in_eV": 3.26}, "notes_on_the_results": {"notes": ["Band gap (PBE0): 3.26 eV, direct. That is in the zone of the magnetic cell, which is twice as large as the crystal's primitive cell and folds its bands. r²SCAN's own gap is 0.60 eV, and its least direct gap is 0.72 eV.", "Moments in PBE0: Cu1 0.71 (0.57 before) μB, with a net moment of 0.00 μB per formula unit."]}, "run_times": {"this_calculation": ["PBE0 single point (28 atoms, 32 k-points, spin-polarised): 3.4 min on 16 vCPUs (Intel Xeon).", "PBE0 single point with band energies (28 atoms, 32 k-points, bands at 1 k-point, spin-polarised): 1.8 min on 32 vCPUs (AMD EPYC).", "Together these used 1.9 vCPU-hours."]}}